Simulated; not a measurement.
{"formula": "SrC8", "space_group": "P6/mmm", "property": "electric field gradients and quadrupole couplings", "method": {"name": "r²SCAN", "program": "dft", "known_error": "In our tests on 74 crystals, 83 quadrupole couplings of various elements lay typically 10% from the measured ones, and within 25% four times in five, though small ones can be far off."}, "notes": ["The gradients are for atoms at rest. Vzz is the tensor's principal value of largest size. A coupling is the size of eQVzz/h, for the isotope's tabulated quadrupole moment Q (Stone, IAEA, INDC(NDS)-0833, 2021). A site's number counts its element's sites in the structure's order."], "caution": "Some of these results are doubtful; see the notes after them.", "structure": {"cell": {"a": 4.977, "c": 4.859}, "sites": [["Sr", "1a", 0, 0, 0], ["C", "2d", "1/3", "2/3", 0.5], ["C", "6m", 0.1672, 0.3344, 0.5]], "relaxed_in": "r²SCAN", "starting_structure": "a calculated one, made by putting other elements into a structure from the Materials Project or the Crystallography Open Database and relaxing it with the learned potential PET-OMat"}, "values": {"sites": {"Sr": {"Vzz_1e21_V_per_m2": -11.8, "asymmetry": 0.0, "Vzz_axis": "along c", "isotope": "87Sr", "quadrupole_coupling_size_MHz": 86.7, "highest_NQR_line_MHz": 14.4}, "C1": {"Vzz_1e21_V_per_m2": 1.73, "asymmetry": 0.0}, "C2": {"Vzz_1e21_V_per_m2": 0.63, "asymmetry": 0.38}}}, "ground_state": {"method": "r²SCAN", "program": "dft", "energy_above_hull_meV_per_atom": 7, "magnetic_order": "none"}, "notes_on_the_results": {"notes": ["At C1 and C2, a coarser mesh of k-points may change the gradient by up to a quarter, or by 0.04 × 10²¹ V/m² where it is small.", "The remaining notes are on the crystal's structure and ground state.", "Another structure of this formula, one from OQMD in space group Fddd, lies 5 meV per atom below the crystal."]}, "run_times": {"this_property": ["r²SCAN single point with electric field gradients (9 atoms, 17×17×17 k-mesh): 7 s on 16 vCPUs (AMD EPYC).", "r²SCAN single point with electric field gradients (9 atoms, 13×13×13 k-mesh): 11 s on 4 vCPUs (AMD EPYC).", "Together these used 2.6 vCPU-minutes."]}}